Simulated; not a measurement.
{"formula": "ZnGaON", "space_group": "Pca2_1", "property": "spin–orbit splittings at the band edges", "method": {"name": "r²SCAN with spin–orbit coupling", "program": "dft", "known_error": "In our tests on 11 semiconductors with no atom heavier than tellurium, r²SCAN's split-off energies were typically 5% under the measured ones (in Carrier and Wei, arXiv:cond-mat/0403409), while its gaps are usually too narrow, and its spin splittings have had only one test against measurement (Sakano et al., arXiv:1205.3005)."}, "notes": ["The bands, and so the gap, were made self-consistent with spin–orbit coupling, with no atom moved.", "The remaining notes are on the crystal's structure and ground state.", "The gap of an oxide of Zn, Cd, In or tetravalent Sn in r²SCAN is often half the real one."], "values": {"r²SCAN_gap_without_the_coupling_eV": 1.72, "r²SCAN_gap_with_the_coupling_eV": 1.72, "valence_top_at": "Γ", "conduction_bottom_at": "Γ", "valence_spin_splitting_meV": 1, "conduction_spin_splitting_meV": 0, "conduction_spin_splitting_coefficient_α_eV_Å": "under 0.05"}, "structure": {"cell": {"a": 5.561, "b": 6.41, "c": 5.206}, "sites": [["Zn", "4a", 0.0793, 0.1336, 0], ["Ga", "4a", 0.0875, 0.6168, 0.0008], ["O", "4a", 0.0736, 0.1325, 0.3904], ["N", "4a", 0.0905, 0.6184, 0.3695]], "relaxed_in": "r²SCAN", "starting_structure": "a calculated one from the Open Quantum Materials Database"}, "ground_state": {"method": "r²SCAN", "program": "dft", "energy_above_hull_meV_per_atom": 10, "magnetic_order": "none"}, "notes_on_the_results": {"notes": ["Without the coupling, the valence edge at Γ has three levels within 237 meV. With it, the second pair of levels there lies 2.9 meV lower than the first, and the third 238 meV lower. The closest fit to one threefold level has a split-off energy of 3.8 meV. That doesn't count as a value, since unrelated levels can fit so small an energy by chance.", "Without the coupling, the conduction edge isn't a threefold level that lies clear of the other bands, so it gets no split-off energy.", "Spins at the valence edge: the band's two branches lie 1.3 meV apart. The edge lies 0.006 Å⁻¹ from Γ, where time reversal makes them meet, and under 1 meV higher than the band there. At Γ the level is fourfold, or nearly, so no one Rashba coefficient describes it. In the directions that were tried, a step of 0.004 Å⁻¹ parts the two levels nearest the gap as an α of up to 0.10 eV Å would, which doesn't count.", "Spins at the conduction edge: the band's two branches lie within 1 meV of each other. Near Γ they have no splitting that is linear in k, or one with a coefficient under 0.05 eV Å.", "The remaining notes are on the crystal's structure and ground state.", "The crystal lies 10 meV per atom above another structure of this formula, one from our own calculations in space group P3m1."]}, "run_times": {"this_property": ["r²SCAN+SOC single point with band energies (16 atoms, 48 k-points, with a search for the band edges): 2.6 min on 16 vCPUs (AMD EPYC)."]}}